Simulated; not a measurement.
{"formula": "Ba2InTaO6", "space_group": "Fm-3m", "property": "point defect", "of": {"defect": "Ta on In's site"}, "method": {"name": "r²SCAN supercell at one k-point, searched from several starting structures in PBEsol, relaxed in VASP, given its energies by single points in our DFT code, corrected for its size, and set against HSE06's band edges", "program": "VASP 6.6.1 for the supercells' structures, with our DFT code for their energies, our DFT code for the band edges and the permittivity, and pydefect 0.10.1 for the correction", "known_error": "This sort of defect wasn't checked systematically, but donors' levels deeper than 0.1 eV were 0.4 eV from measured ones on average, and anion vacancies' 0.6 eV; formation energies were 0.5 eV off for Schottky and Frenkel pairs, nearly all in halides, and a like calculation of neutral oxygen vacancies was 0.8 eV off. All those tests but the oxygen vacancies' had VASP's energies for the supercells, and not our DFT code's. The cells weren't relaxed again in our DFT code, which would usually change the energies only slightly. A capture's relaxation and emission peak are more sensitive to that."}, "notes": ["Where Ta has a partly filled d or f shell, its levels are less sure, since r²SCAN misplaces such a shell.", "The remaining notes are on the crystal's structure and ground state.", "In a wide-gap oxide of Ti, V, Nb, Ta, Mo or W, the gap in r²SCAN is typically 0 to 15% below the measured edge of absorption, by our tests."], "caution": "Some of these results are doubtful; see the notes after them.", "values": {"host_band_gap_eV": 5.88, "stable_charges": [2, 1, 0, -1, -2, -3, -4], "further_charges_may_be_stable": true, "transition_levels": [{"charges": "+2/+1", "above_valence_band_eV": 4.72, "below_conduction_band_eV": 1.16}, {"charges": "+1/0", "above_valence_band_eV": 4.78, "below_conduction_band_eV": 1.1}, {"charges": "0/-1", "above_valence_band_eV": 4.83, "below_conduction_band_eV": 1.05}, {"charges": "-1/-2", "above_valence_band_eV": null, "below_conduction_band_eV": null}, {"charges": "-2/-3", "above_valence_band_eV": null, "below_conduction_band_eV": null}, {"charges": "-3/-4", "above_valence_band_eV": 5.54, "below_conduction_band_eV": 0.34}], "formation_energy_with_fermi_level_at_valence_band_top_eV": {"+2": -6.98, "+1": -2.26, "0": 2.52, "-1": 7.35, "-2": null, "-3": 18.2, "-4": 23.74}, "formation_energy_with_fermi_level_in_mid_gap_eV": -1.1, "growth_for_these_energies": {"favours_the_defect": "most", "chemical_potentials_from_elements_at_0_K_eV": {"Ta": -3.37, "In": 0.0}, "in_equilibrium_with": ["elemental In", "solid Ba₅Ta₄O₁₅ from the Materials Project"]}, "opposite_growth": {"chemical_potentials_from_elements_at_0_K_eV": {"Ta": -10.84, "In": -3.07}, "in_equilibrium_with": ["O₂ gas at 1000 K and 1 bar", "solid Ba₄InTaO₈ (structure by analogy)", "solid BaIn₂O₄ from OQMD"], "adds_to_formation_energy_eV": 4.39}, "unpaired_electrons": {"+2": 0, "+1": 1, "0": 2, "-1": 3, "-2": 2, "-3": 1, "-4": 0}, "capture_of_a_carrier": {"charge_before": 1, "captures": "hole", "zero_phonon_line_eV": 4.72, "relaxation_energy_eV": 0.87, "mean_phonon_energy_meV": 80, "huang_rhys_factor": 10.9, "classical_barrier_to_nonradiative_capture_eV": 4.26, "emission_peak_if_radiative_eV": 3.85, "emission_width_at_300_K_eV": 0.65}}, "structure": {"cell": {"a": 8.305}, "sites": [["Ba", "8c", 0.25, 0.25, 0.25], ["In", "4a", 0, 0, 0], ["Ta", "4b", 0.5, 0.5, 0.5], ["O", "24e", 0.2604, 0, 0]], "relaxed_in": "r²SCAN", "starting_structure": "a calculated one from the Materials Project"}, "ground_state": {"method": "r²SCAN", "program": "our DFT code", "energy_above_hull_meV_per_atom": 0, "magnetic_order": "none"}, "notes_on_the_results": {"notes": ["Charges from +2 to −4 were calculated, in a supercell of 60 atoms whose images lie 10.2 Å apart. There, at one mean-value k-point, away from Γ, VASP relaxed 24 defect structures with PBEsol, and then, with r²SCAN, the best at each charge that the defect held. A relaxation stops, often at its first step in the second functional, once it is predicted to gain under 4 meV more in the first or 8 meV in the second, and that gain is counted. One that runs out of steps may have up to 50 meV left. The size correction (after Kumagai and Oba) uses a static permittivity of 26.", "Aligned by the mean electrostatic potential, HSE06's valence-band top lies 0.76 eV below r²SCAN's, and its conduction-band bottom 0.33 eV above r²SCAN's, whose gap is 4.79 eV with the supercell's settings. These values leave out spin–orbit coupling, which narrows the ground state's gap by 0.05 eV. Unless it is said below, a deep level stays put while those edges move, so its depth changes by that edge's shift.", "The formation energies and levels are from single points in our DFT code with r²SCAN, at the same k-point, on the structures that VASP relaxed: the perfect cell's and the defect's at charges of +2, +1, 0, −1, −2, −3 and −4. The elements' energies are our DFT code's too, as the chemical potentials are. The structures, the spins, the orbitals that decide which states count and the relaxation that follows a capture are VASP's. So are r²SCAN's own gap and band edges above, and the energy by which the perfect crystal traps a carrier, which therefore compares only roughly with the energies here.", "It isn't clear whether one of its orbitals shifts with a band edge from r²SCAN to HSE06, which leaves its level (−1/−2) and its level (−2/−3) unsettled.", "At a charge of +2, it has 6 O at 2.02 Å, where In had 6 O at 2.16 Å. At a charge of +1, with one unpaired electron and 60% of the atoms' spin on one Ta, it has 6 O at 2.02 to 2.08 Å, where In had 6 O at 2.16 Å. At a charge of 0, with two unpaired electrons and 52% of the atoms' spin on one Ta, it has 6 O at 2.07 to 2.11 Å, where In had 6 O at 2.16 Å. At a charge of −1, with three unpaired electrons and 47% of the atoms' spin on one Ta, it has 6 O at 2.11 Å, where In had 6 O at 2.16 Å. At a charge of −2, with two unpaired electrons and 50% of the atoms' spin on one Ta, it has 6 O at 2.10 Å, where In had 6 O at 2.16 Å.", "At a charge of +1 the defect can capture a hole from the valence-band top, which frees 4.72 eV. The atoms then move, by 1.3 amu^½ Å in mass-weighted distance, and give 0.87 eV to phonons, so the emission peaks at 3.85 eV. Of that relaxation, 0.50 eV is the correction for the cell's size, mostly for the ions' polarisation beyond it. The motion and its forces are only those within the cell. By the forces that set off that motion, the phonons' mean energy is 80 meV, and so the Huang–Rhys factor is 11. That makes the band 0.62 eV wide at half its height in the cold, and 0.65 eV at 300 K. The two states' parabolas cross 4.3 eV up, which is the classical barrier to capture without light. Any error in HSE06's gap passes into these energies. Stiff modes rule the phonons' mean energy, so the Huang–Rhys factor is a lower bound. This isn't the light of a transition within Ta's own d or f shells, which wasn't calculated. The hole is taken from its band's edge, though by this method it first traps itself in this crystal, by 0.40 eV, which would lower the zero-phonon line by as much. In our tests in GaN, this method's emission peaks were 0.15 to 0.9 eV too low.", "These numbers aren't settled, and are only for information. With the Fermi level at the valence-band top, the formation energy came out at 12.74 eV at a charge of −2. Counted from the valence-band top, the runs put the level (−1/−2) at 5.40 eV and the level (−2/−3) at 5.45 eV.", "O₂ is taken as no richer than at 1000 K and 1 bar, and all else is at 0 K. With the Fermi level less than 3.49 eV above the valence-band top its energy is below zero, so it would form until it had pushed the Fermi level back.", "By this method, the last electron at a charge of −4 is bound hardly more deeply, if at all, than one that traps itself in the perfect crystal, which gains 0.62 eV with its self-interaction avoided. So it may belong or pass to the host, and that charge may not be stable. The charges +1 and 0 are stable by 0.03 eV at most, which is within this method's error, so they may not all be stable. Its structure at a charge of −3 and −4 isn't described here, and may differ by bonds that are broken or made. Each charge's spin was chosen at a k-point that splits degenerate levels, and in PBEsol unless another came close there, so a higher one may be the true one. Only the nearest neighbours are listed, so longer bonds may be left out. In such a compound of Ta, HSE06's gap may be too wide as well as too narrow, and the levels' depths err with it. The edges' error also passes into the formation energies of charged states, and of those with a shallow or localised carrier."]}, "run_times": {"this_property": ["Our DFT code, HSE06 single point with band energies (10 atoms, 4×4×4 k-mesh, bands at 1 k-point): 33 s on 16 vCPUs (Intel Xeon).", "Our DFT code, r²SCAN single point with band energies (10 atoms, 5×5×5 k-mesh, bands at 4 k-points): 6 s on 4 vCPUs (Intel Xeon).", "Our DFT code, r²SCAN DFPT Γ-point phonons, permittivity and Born charges with their ground state (10 atoms, 4×4×4 k-mesh, further k-points of its own for the field's response): 30 s on 4 vCPUs (AMD EPYC).", "pydefect, finite-size charge corrections, 27 runs: 2 to 3 s each on 4 vCPUs, summing to 56 s.", "Our DFT code, r²SCAN single point, 8 runs (60 atoms, 1 k-point): from 25 s (charged cell) to 94 s (spin-polarised) on 4 vCPUs (Intel Xeon), summing to 7.4 min.", "Its runs, timed or not, include those on the perfect crystal, and any on an element, but not those behind its hull of competing phases."]}}